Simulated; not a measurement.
{"formula": "BaZn(CO3)F2", "space_group": "P6_3/m", "property": "point defect", "of": {"defect": "O vacancy"}, "method": {"name": "DD-RSH-CAM supercell at one k-point, with the atoms held where r²SCAN left them after a search in PBEsol, and corrected for its size", "program": "VASP 6.6.1, with our DFT code for the band gap and the permittivities, and pydefect 0.10.1 for the correction", "known_error": "Seven anion vacancies' levels were 0.2 eV from measured ones on average."}, "notes": ["Charges from +2 to −2 were calculated, in a supercell of 64 atoms whose images lie 9.7 Å apart. There, at one mean-value k-point, away from Γ, VASP relaxed nine defect structures with PBEsol, and then, with r²SCAN, the best at each charge that the defect held. A relaxation stops, often at its first step in the second functional, once it is predicted to gain under 4 meV more in the first or 8 meV in the second, and that gain is counted. One that runs out of steps may have up to 50 meV left. The size correction (after Kumagai and Oba) uses a static permittivity of 7.8 to 11.6 by axis.", "The remaining notes are on the crystal's structure and ground state.", "The gap in r²SCAN is typically 20 to 30% too narrow, by our tests."], "caution": "Some of these results are doubtful; see the notes after them.", "values": {"host_band_gap_eV": 9.88, "stable_charges": [2, 0, -1, -2], "further_charges_may_be_stable": true, "transition_levels": [{"charges": "+2/0", "above_valence_band_eV": 4.82, "below_conduction_band_eV": 5.06}, {"charges": "0/-1", "above_valence_band_eV": 8.27, "below_conduction_band_eV": 1.61}, {"charges": "-1/-2", "above_valence_band_eV": 8.99, "below_conduction_band_eV": 0.89}]}, "structure": {"cell": {"a": 4.853, "c": 9.812}, "sites": [["Ba", "2b", 0, 0, 0], ["Zn", "2c", "1/3", "2/3", 0.25], ["C", "2d", "2/3", "1/3", 0.25], ["O", "6h", 0.3777, 0.1036, 0.25], ["F", "4f", "1/3", "2/3", 0.0456]], "relaxed_in": "r²SCAN", "starting_structure": "a measured one from the Crystallography Open Database"}, "ground_state": {"method": "r²SCAN", "program": "our DFT code", "energy_above_hull_meV_per_atom": 0, "magnetic_order": "none"}, "notes_on_the_results": {"notes": ["VASP then ran DD-RSH-CAM on five of the defect's structures and on the perfect cell, with the atoms held. Those are the states that were stable in r²SCAN or might become so, and the hybrid hasn't tested any other charge. The valence-band top is the perfect cell's highest level, moved by r²SCAN's step from its k-point to the true top, and the gap of 9.9 eV is DD-RSH-CAM's by our DFT code. DD-RSH-CAM's share of exact exchange falls from 100% at short range to 36% at long range, which is the inverse of the crystal's electronic permittivity, and is half way between at 0.3 Å.", "As the Fermi level rises through the gap, the defect's charge goes from +2 to 0, then −1, then −2. (+2/0) lies 4.82 eV above the valence-band top and 5.06 eV below the conduction-band bottom. It takes more than one electron at once (negative U), and there the charge +1 lies 0.19 eV higher. (0/−1) lies 8.27 eV above the valence-band top and 1.61 eV below the conduction-band bottom. (−1/−2) lies 8.99 eV above the valence-band top and 0.89 eV below the conduction-band bottom.", "Counting from the valence-band top, the study from r²SCAN's energies, in HSE06's gap of 7.1 eV, has (+2/0) at 2.77 eV; (0/−1) at 6.06 eV; (−1/−2) at 6.72 eV. That puts (+2/0) 4.37 eV, (0/−1) 1.09 eV and (−1/−2) 0.42 eV below HSE06's conduction-band bottom.", "At a charge of +2, its nearest C (at first 1.28 Å away) moves about 0.35 Å outwards. At a charge of 0, its nearest C (at first 1.28 Å away) moves about 0.2 Å inwards. At a charge of −1, with one unpaired electron and 66% of the atoms' spin on one C, its nearest C (at first 1.28 Å away) moves about 0.2 Å inwards. At a charge of −2, its nearest C (at first 1.28 Å away) moves about 0.05 Å outwards.", "At a charge of +1, DD-RSH-CAM leaves a force of 1.5 eV/Å, net of any in the perfect cell, on an atom of a localised state that misses being stable by 0.19 eV, so that state might gain up to some tenths of an eV by relaxing.", "The study in r²SCAN has these doubts, which the hybrid hasn't tested. With the Fermi level at the conduction-band bottom, F on O's site and a distant vacancy of F together cost 1.0 eV less, so there this vacancy may turn into such a pair.", "In the study in r²SCAN, the last electron at a charge of −1 and −2 is bound hardly more deeply, if at all, than one that traps itself in the perfect crystal, which gains 1.49 eV with its self-interaction avoided. So it may belong or pass to the host, and those charges may not be stable. In our tests on nine oxides of Zn, Cd or main-group metals, DD-RSH-CAM's gap was always wider than the measured one, by 0.7 eV on average. So this gap may be too wide, and levels may lie nearer one edge or both than is given."]}, "run_times": {"this_property": ["Our DFT code, r²SCAN DFPT permittivity and Born charges with their ground state (16 atoms, 75 k-points, further k-points of its own for the field's response): 8 s on 16 vCPUs (AMD EPYC).", "Our DFT code, RPA@r²SCAN dielectric matrix at one q-point with its ground state (16 atoms, 4 k-points, 835 empty bands, 150 eV screening cutoff): 12 s on 16 vCPUs (AMD EPYC).", "Our DFT code, DD-RSH-CAM single point (16 atoms, 32 k-points): 29 s on 16 vCPUs (AMD EPYC).", "Our DFT code, DD-RSH-CAM's screened stand-in single point with band energies (16 atoms, 32 k-points, bands at 1 k-point): 31 s on 16 vCPUs (AMD EPYC).", "Our DFT code, r²SCAN single point (16 atoms, 75 k-points): 8 s on 4 vCPUs (AMD EPYC).", "Our DFT code, HSE06 single point with band energies (16 atoms, 32 k-points, bands at 1 k-point): 26 s on 16 vCPUs (AMD EPYC).", "Our DFT code, r²SCAN single point with band energies (16 atoms, 108 k-points, bands at 4 k-points): 12 s on 4 vCPUs (AMD EPYC).", "Our DFT code, r²SCAN DFPT Γ-point phonons, permittivity and Born charges with their ground state (16 atoms, 75 k-points, further k-points of its own for the field's response): 21 s on 16 vCPUs (AMD EPYC).", "pydefect, finite-size charge corrections, 16 runs: 2 to 3 s each on 4 vCPUs, summing to 36 s.", "Its runs, timed or not, include those on the perfect crystal, and the semilocal search for the defect's structures."]}}